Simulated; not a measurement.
{"formula": "C14H12N2O4", "space_group": "P-1", "property": "refractive index and optical absorption", "method": {"name": "r²SCAN+rVV10 by independent particles, moved to HSE06's gap, without excitons, local fields, phonons or spin–orbit coupling", "program": "dft", "known_error": "In our tests on three crystals of molecules or rare-gas atoms the refractive index was 6 to 9% too high, partly because their relaxed cells are denser than the measured ones."}, "notes": ["Local fields, which are strong in a molecule or a molecular ion, would lower the index most along its bonds, and can halve the birefringence, though they hardly changed a carbonate's.", "The onsets rest on HSE06's gap, which is too narrow in such crystals, and leave out excitons, which lower a real edge and so take back much of that error, or reverse it. In our two tests, that gap lay 0.3 and 0.4 eV above the measured edge of absorption.", "Coordinates of k are in the reciprocal axes of the conventional cell.", "The remaining notes are on the crystal's structure and ground state.", "In a crystal of molecules, the gap in r²SCAN+rVV10 was typically 35 to 45% narrower than by G₀W₀ in our tests."], "values": {"refractive_index_at_long_wavelengths": 1.81, "electronic_permittivity": 3.28, "refractive_index_at_589_nm": 1.87, "refractive_index_at_589_nm_by_polarisation": {"at 29° from a": 1.51, "nearly perpendicular to the ac plane": 1.93, "at 34° from c": 2.12}, "birefringence_at_long_wavelengths": 0.535, "birefringence_at_589_nm": 0.61, "abbe_number": 19, "onset_of_direct_absorption_at_1_per_μm_eV": 4.24, "onset_above_band_gap_eV": 0.28, "onset_of_direct_absorption_at_10_per_μm_eV": 4.31, "direct_absorption_at_589_nm_per_μm": 0, "efficiency_of_an_ideal_solar_cell_0.5_μm_thick_by_direct_absorption_percent": 0.0}, "structure": {"cell": {"a": 3.745, "b": 8.785, "c": 9.513, "alpha": 108.91, "beta": 94.84, "gamma": 99.5}, "sites": [["C", "2i", 0.0572, 0.4972, 0.2109], ["C", "2i", 0.2217, 0.4302, 0.306], ["C", "2i", 0.237, 0.0551, 0.8459], ["C", "2i", 0.246, 0.758, 0.3829], ["C", "2i", 0.4109, 0.5331, 0.4471], ["C", "2i", 0.4162, 0.9656, 0.9293], ["C", "2i", 0.4207, 0.7012, 0.484], ["H", "2i", 0.0925, 0.5807, 0.8985], ["H", "2i", 0.1311, 0.2659, 0.8483], ["H", "2i", 0.1939, 0.2981, 0.2704], ["H", "2i", 0.2419, 0.8873, 0.4093], ["H", "2i", 0.3988, 0.8363, 0.8684], ["H", "2i", 0.4374, 0.2097, 0.4104], ["O", "2i", 0.063, 0.9806, 0.72], ["O", "2i", 0.2746, 0.2135, 0.9168], ["N", "2i", 0.0678, 0.6586, 0.2483]], "relaxed_in": "r²SCAN+rVV10", "starting_structure": "a measured one from the Crystallography Open Database"}, "ground_state": {"method": "r²SCAN+rVV10", "program": "dft", "energy_above_hull_meV_per_atom": 216, "magnetic_order": "none"}, "notes_on_the_results": {"notes": ["Every transition is moved up by 0.86 eV, which makes the least direct gap 3.97 eV, as in HSE06. That is also its band gap, to within 0.02 eV.", "The transition across r²SCAN+rVV10's least direct gap, at the zone-boundary point k = (0, 0.5, 0), is forbidden or nearly so: its Kane energy 2|p|²/m is under 0.01 eV. The first transition at that point whose mean Kane energy is 1 eV or more lies 1.25 eV higher.", "Some polarisation reaches 1 per μm at 4.05 eV, and at 4.51 eV all of them do, a spread of 0.46 eV. The first polarisation lies at 51° from b and the last at 21° from a, 80° apart. In between, the strongest absorption falls back to 1.4 per μm, at 4.18 eV.", "Up to 11 eV, the mean ε₂, smoothed by 0.1 eV, has 7 peaks, of which the lowest in energy and the most prominent are 3.6 at 4.6 eV, 5.6 at 5.3 eV, 2.9 at 6.7 eV and 2.0 at 7.9 eV.", "The remaining notes are on the crystal's structure and ground state.", "Its volume ends 6% smaller than in the measured structure from which it began. The calculation leaves out thermal and zero-point expansion."]}, "run_times": {"this_property": ["HSE06 single point with band energies (32 atoms, 20 k-points, bands at 6 k-points): 14 s on 16 vCPUs (AMD EPYC).", "r²SCAN+rVV10 single point with independent-particle optics (32 atoms, 72 k-points, 36-point k-mesh for the optics, 125 bands, k·p interpolation between the k-points): 23 s on 16 vCPUs (AMD EPYC).", "r²SCAN+rVV10 single point with independent-particle optics (32 atoms, 72 k-points, 1 k-point for the optics, 44 empty bands): 15 s on 16 vCPUs (AMD EPYC).", "Together these used 14 vCPU-minutes."]}}